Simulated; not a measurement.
{"formula": "CuAlSiSe4", "space_group": "I-4", "property": "Raman spectrum", "method": {"name": "harmonic modes at Γ, from force constants, Born charges and Raman tensors by perturbation theory in r²SCAN, with Placzek's formula for a powder's areas at 532 nm and 300 K, off resonance", "program": "The DFT code, with our own scripts for the modes, their symmetries and their areas", "known_error": "In our tests on 40 insulators, half of 110 measured Raman lines were met within 1.4%, and nine in ten within 7%; the line of largest area was the one that is measured strongest in 8 of 10 crystals (whose spectra we took from memory), and no efficiency was set against a measured one."}, "notes": ["Strongest means of largest area. Widths aren't calculated, and a narrow line may stand taller.", "Only a few kinds of bond are examined in naming a mode's motion, so it may also stretch others.", "Copper's filled 3d levels lie too high in r²SCAN, which often makes the gap far too narrow, so the electrons' response may be several times too large.", "Stability away from Γ wasn't calculated.", "The remaining notes are on the crystal's structure and ground state.", "r²SCAN puts Cu's and Ag's filled d levels too high, so such a compound's gap is typically 0.6 to 1.1 eV too narrow, and can close."], "caution": "Some of these results are doubtful; see the notes after them.", "structure": {"cell": {"a": 5.627, "c": 10.281}, "sites": [["Cu", "2a", 0, 0, 0], ["Al", "2b", 0, 0, 0.5], ["Si", "2c", 0, 0.5, 0.25], ["Se", "8g", 0.2443, 0.2537, 0.367]], "relaxed_in": "r²SCAN", "starting_structure": "a calculated one, made by putting other elements into a structure from the Materials Project or the Crystallography Open Database and relaxing it with the learned potential PET-OMat"}, "values": {"lines_allowed_by_symmetry": 13, "strongest_line_cm-1": 186, "strongest_line_percent_of_area": 31, "strongest_line_efficiency_1e-9_per_cm_per_sr": 1500, "total_efficiency_1e-9_per_cm_per_sr": 4700, "lines": [{"frequency_cm-1": 74, "symmetry": "E", "area_percent_of_strongest": 28, "kinetic_energy_and_motion": "Se 63%, Cu 33%"}, {"frequency_cm-1": 102, "symmetry": "B", "area_percent_of_strongest": 3, "kinetic_energy_and_motion": "Cu 53%, Se 34%"}, {"frequency_cm-1": 128, "symmetry": "E", "area_percent_of_strongest": 12, "kinetic_energy_and_motion": "Se 66%, Cu 17%"}, {"frequency_cm-1": 140, "symmetry": "A", "area_percent_of_strongest": 44, "kinetic_energy_and_motion": "Se 100%"}, {"frequency_cm-1": 151, "symmetry": "B", "area_percent_of_strongest": 10, "kinetic_energy_and_motion": "Se 86%"}, {"frequency_cm-1": 177, "symmetry": "E", "area_percent_of_strongest": 52, "kinetic_energy_and_motion": "Se 61%, Cu 35%"}, {"frequency_cm-1": 186, "symmetry": "A", "area_percent_of_strongest": 100, "kinetic_energy_and_motion": "Se 100%"}, {"frequency_cm-1": 193, "symmetry": "B", "area_percent_of_strongest": 29, "kinetic_energy_and_motion": "Se 68%, Cu 27%"}, {"frequency_cm-1": 223, "symmetry": "A", "area_percent_of_strongest": 39, "kinetic_energy_and_motion": "Se 100%"}, {"frequency_cm-1": 335, "symmetry": "B", "area_percent_of_strongest": 2, "kinetic_energy_and_motion": "Al 55%, Se 29%, Si 16%; stretches Al–Se"}, {"frequency_cm-1": 342, "symmetry": "E", "area_percent_of_strongest": 1, "kinetic_energy_and_motion": "Al 75%, Se 21%; stretches Al–Se"}, {"frequency_cm-1": 387, "symmetry": "B", "area_percent_of_strongest": "<1", "kinetic_energy_and_motion": "Si 66%, Al 24%; stretches Si–Se"}, {"frequency_cm-1": 417, "symmetry": "E", "area_percent_of_strongest": 2, "kinetic_energy_and_motion": "Si 79%, Se 15%; stretches Si–Se"}], "optical_modes_by_where_symmetry_allows_them": {"Raman": "3A", "Raman and infrared": "5B + 5E"}, "mean_electronic_permittivity": 6.59}, "ground_state": {"method": "r²SCAN", "program": "dft", "energy_above_hull_meV_per_atom": 9, "magnetic_order": "none"}, "notes_on_the_results": {"notes": ["In the vibration at 186 cm⁻¹, with the largest move of an atom taken as 0.1 Å, the first-order changes of length include +0.03 Å for Si–Se (2.29 Å long), +0.08 Å for Al–Se (2.41 Å long) and −0.08 Å for Cu–Se (2.42 Å long).", "With a least direct gap of only 2.44 eV in r²SCAN, the Raman strengths are rough, and in our test a gap of 1.2 eV gave ZnO the wrong strongest line. They grow fast as a gap narrows, so any error in the gap shows in them, and a laser of 2.33 eV that is near the real gap, or above it, gives other strengths, by resonance.", "Polar modes are given at their transverse frequencies, with only the Raman area that is scattered within about 15 cm⁻¹ of those. Their longitudinal and oblique waves scatter at other frequencies, up to 436 cm⁻¹, and are left out of the lines, the total and the shares."]}, "run_times": {"this_property": ["r²SCAN DFPT Γ-point phonons, permittivity and Born charges with their ground state (7 atoms, 5×5×5 k-mesh, further k-points of its own for the field's response): 26 s on 16 vCPUs (AMD EPYC).", "r²SCAN DFPT Raman tensors and χ⁽²⁾ with their ground state (7 atoms, 4×4×4 k-mesh, 7×7×7 k-mesh for the density and further k-points of its own for the field's response): 2.8 min on 16 vCPUs (Intel Xeon).", "Together these used 51 vCPU-minutes."]}}